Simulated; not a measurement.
{"formula": "K2FeGeO4", "space_group": "I-4", "property": "magnetic ground state among collinear orders", "method": {"name": "r²SCAN+U (U = 2.5 eV on Fe)", "program": "dft", "known_error": "On oxides and halides with a U in our tests, it told rightly whether a magnet has a net moment or is an antiferromagnet in 158 of 184, missed measured ordered moments by 0.3 μB on average, and gave an order to 10 of 11 that really have none. Its competing phases and elements may have used any of our builds. Put on one zero, their energies agreed within 0.13 meV per atom in nine of ten, but about one magnetic run in fifty ended in another state."}, "notes": ["The moments are spins alone, and a site's is that within a sphere whose radius is about 0.4 of its atom's shortest bond.", "In our tests on oxides, the gap in r²SCAN with a U missed measured ones by 0.5 eV on average, and was about as often too wide as too narrow."], "caution": "Some of these results are doubtful; see the notes after them.", "structure": {"cell": {"a": 5.886, "c": 7.015}, "sites": [["K", "2a", 0, 0, 0], ["K", "2c", 0, 0.5, 0.25], ["Fe", "2b", 0, 0, 0.5], ["Ge", "2d", 0, 0.5, 0.75], ["O", "8g", 0.1277, 0.2866, 0.6094]], "relaxed_in": "r²SCAN+U (U = 2.5 eV on Fe)", "starting_structure": "a calculated one from the Alexandria database"}, "values": {"magnetic_order": "antiferromagnetic", "kind_of_order_is_decided_in_this_method": true, "net_moment_μB_per_formula_unit": 0.0, "site_moments_μB": {"Fe": [3.36, -3.36], "O": [0.04, -0.04]}, "list_of_orders": [{"order": "the ground state's order (spins opposed in half of the Fe–Fe pairs at 5.44 Å, all at 5.89 Å and all at 7.02 Å)", "energy_meV_per_magnetic_atom": -1.2}, {"order": "spins opposed in half of the Fe–Fe pairs at 5.44 Å, all at 5.89 Å and none at 7.02 Å", "energy_meV_per_magnetic_atom": -1.2}, {"order": "spins opposed in half of the Fe–Fe pairs at 5.44 Å, half at 5.89 Å and all at 7.02 Å", "energy_meV_per_magnetic_atom": -0.7}, {"order": "spins opposed in all of the Fe–Fe pairs at 5.44 Å, none at 5.89 Å and none at 7.02 Å", "energy_meV_per_magnetic_atom": -0.4}, {"order": "parallel spins", "energy_meV_per_magnetic_atom": 0}]}, "ground_state": {"method": "r²SCAN+U", "program": "dft", "energy_above_hull_meV_per_atom": 0}, "notes_on_the_results": {"notes": ["By their coarse meshes of k-points, the list's energies can be several meV off.", "The lowest calculated mixture of competing phases rests on the fitted energy of Fe, with which that metal's compounds are usually off by 0.1 eV for each of its atoms, and seldom by over 0.3. Alloys and other metal-rich compounds of Fe are left out in r²SCAN+U, and one of them might lower the mixture.", "Spins are opposed in half of the Fe–Fe pairs at 5.44 Å and in all at 5.89 Å. The spins form (111) layers 1.8 Å apart, two up and two down.", "This is the lowest state found from seven collinear starts. The list's distances and energies, per Fe, are from rougher runs with fewer k-points, on the structure relaxed from parallel spins. With the full k-points, and relaxed only where that promised a gain, this state lies 1.2 meV per Fe below parallel spins. Relaxing this order promised next to no gain, so its structure is the one to which the parallel start relaxed. The list leaves out further states, from −0.3 up.", "The electrons with a U may settle in several states, and this is the lowest that a search found in this cell."]}}